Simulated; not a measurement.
{"formula": "Mg30CdZnO32", "space_group": "P4/mmm", "property": "lattice thermal conductivity", "of": {"temperature_K": 600}, "method": {"name": "the phonons' Boltzmann equation with three-phonon, four-phonon and isotope scattering, and wave-like tunnelling between branches, on forces from r²SCAN", "program": "The DFT code, phono3py 4.13 and FourPhonon 1.3, with our own scripts for the force constants", "known_error": "In our test of r²SCAN near 300 K on 44 crystals that are bonded in three dimensions, it lay typically 13% above single crystals' measured values and 50% above polycrystals', and one in ten was off by a factor of 2."}, "notes": ["Mg and Cd are ordered here on sites with like surroundings, over which a real sample may mix them at random. The conductivity is the ordered model's. Scattering by disorder is left out, so the disordered alloy's may be several times lower, above all where it mixes unlike masses.", "The conductivity is a mean over directions, for the perfect lattice as it is at 0 K, whether or not that survives to this temperature.", "The force constants were fitted to the forces in 22 randomly displaced supercells, with Born charges found by perturbation theory with r²SCAN.", "The strongest bonds set the cubic forces' share, which says little of a loosely held atom.", "The carriers' medians are weighted by the heat that each mode carries, and that of the free path needn't be the product of the other two. These medians follow whichever modes still carry the heat, so more scattering can raise them.", "Branches are counted from the lowest at each wavevector.", "The phonons' mesh has 125 wavevectors, and a listed mode's share of the heat is that of all its equivalent wavevectors together. The modes nearest Γ also stand for the longer waves that the mesh misses, so their shares, and those of the lowest frequencies, depend on the mesh.", "Tunnelling between branches is in the conductivity, and is left out of the shares of the heat and of the medians.", "This cell is nearly made up of copies of a smaller one, whose branches it folds together, so tunnelling's share isn't settled. In our test, on structures that a learned potential relaxed and with its forces, practically pure MgO, Si and AlN in cells of 16 to 64 atoms got 11 to 25% less conductivity than in their own cells, and up to 22% of it counted as tunnelling, against under 1%.", "An element's sites are numbered in the order in which the structure lists them.", "Wavevectors q are in the reciprocal axes of the conventional cell.", "The remaining notes are on the crystal's structure and ground state.", "The gap in r²SCAN is typically 20 to 30% too narrow, by our tests."], "values": {"conductivity_W_per_m_K": 11, "conductivity_by_axis_W_per_m_K": {"a": 11, "b": 11, "c": 12}, "isotopically_pure_conductivity_W_per_m_K": 11, "conductivity_in_100_nm_grains_W_per_m_K": 6.7, "conductivity_by_axis_within_one_100_nm_grain_W_per_m_K": {"a": 6.5, "b": 6.5, "c": 7.2}, "frequency_below_which_heat_is_carried_in_100_nm_grains_cm-1": {"50%": 131, "90%": 371}, "percent_of_heat_by_the_lowest_three_branches_in_100_nm_grains": 50, "lattice_thermal_diffusivity_mm2_per_s": 2.7, "isochoric_heat_capacity_MJ_per_m3_K": 4.06, "heat_carriers": {"median_free_path_nm": 99, "median_speed_km_per_s": 5.8, "median_lifetime_ps": 19, "percent_of_heat_capacity_that_carries_half_the_heat": 0.11}, "frequency_below_which_heat_is_carried_cm-1": {"50%": 67, "90%": 299}, "percent_of_heat_by_frequency_cm-1": {"0 to 50": 37, "50 to 100": 24, "100 to 150": 15, "150 to 200": 3, "200 to 250": 6, "250 to 300": 5, "300 to 350": 4, "350 to 400": 2, "over 400": 4}, "percent_of_heat_by_branch": {"1": 24, "2": 42, "3": 8, "4": 1, "5": 0, "6": 0, "7 to 192": 24}, "modes_that_carry_the_most_heat": [{"branch": 2, "at": "q = (1/5, 0, 0)", "equivalent_wavevectors": 4, "frequency_cm-1": 48, "speed_km_per_s": 5.9, "lifetime_ps": 73, "percent_of_heat": 12.1}, {"branch": 1, "at": "q = (1/5, 0, 0)", "equivalent_wavevectors": 4, "frequency_cm-1": 48, "speed_km_per_s": 5.9, "lifetime_ps": 71, "percent_of_heat": 11.8}, {"branch": 2, "at": "q = (1/5, 0, 1/5)", "equivalent_wavevectors": 8, "frequency_cm-1": 67, "speed_km_per_s": 5.8, "lifetime_ps": 35, "percent_of_heat": 9.6}, {"branch": 1, "at": "q = (0, 0, 1/5)", "equivalent_wavevectors": 2, "frequency_cm-1": 48, "speed_km_per_s": 5.9, "lifetime_ps": 77, "percent_of_heat": 6.4}, {"branch": 2, "at": "q = (0, 0, 1/5)", "equivalent_wavevectors": 2, "frequency_cm-1": 48, "speed_km_per_s": 5.9, "lifetime_ps": 77, "percent_of_heat": 6.4}, {"branch": 2, "at": "q = (1/5, 1/5, 0)", "equivalent_wavevectors": 4, "frequency_cm-1": 67, "speed_km_per_s": 5.8, "lifetime_ps": 39, "percent_of_heat": 5.3}, {"branch": 3, "at": "q = (1/5, 0, 1/5)", "equivalent_wavevectors": 8, "frequency_cm-1": 102, "speed_km_per_s": 8.3, "lifetime_ps": 5.2, "percent_of_heat": 2.9}, {"branch": 3, "at": "q = (1/5, 0, 0)", "equivalent_wavevectors": 4, "frequency_cm-1": 69, "speed_km_per_s": 8.6, "lifetime_ps": 4.5, "percent_of_heat": 1.6}], "heat_capacity_weighted_anharmonic_linewidth_percent_of_frequency": 2.4, "cubic_forces_at_classical_thermal_displacements_percent_of_harmonic": 18, "four_phonon_percent_of_heat_carrying_phonons_scattering": 8, "tunnelling_percent_of_conductivity": null}, "structure": {"cell": {"a": 8.461, "c": 8.45}, "sites": [["Mg", "1a", 0, 0, 0], ["Mg", "1b", 0, 0, 0.5], ["Mg", "2e", 0, 0.5, 0.5], ["Mg", "2f", 0, 0.5, 0], ["Mg", "4j", 0.2477, 0.2477, 0], ["Mg", "4k", 0.2499, 0.2499, 0.5], ["Mg", "8s", 0.2498, 0, 0.2503], ["Mg", "8t", 0.2473, 0.5, 0.2526], ["Cd", "1c", 0.5, 0.5, 0], ["Zn", "1d", 0.5, 0.5, 0.5], ["O", "2g", 0, 0, 0.2503], ["O", "2h", 0.5, 0.5, 0.2629], ["O", "4i", 0, 0.5, 0.2514], ["O", "4l", 0.2481, 0, 0], ["O", "4m", 0.2491, 0, 0.5], ["O", "4n", 0.2368, 0.5, 0], ["O", "4o", 0.2441, 0.5, 0.5], ["O", "8r", 0.2505, 0.2505, 0.2498]], "relaxed_in": "r²SCAN", "starting_structure": "a calculated one from the Materials Project"}, "ground_state": {"method": "r²SCAN", "program": "dft", "energy_above_hull_meV_per_atom": 17, "magnetic_order": "none"}, "notes_on_the_results": {"notes": ["The conductivity would be 8% higher without four-phonon scattering, and unchanged in the relaxation-time approximation.", "Our own correction for the longest sound waves, which phono3py's mesh samples poorly, gives 18% of the conductivity.", "The grains' walls are taken to scatter every phonon. The conductivity in grains includes 2.5 W/(m K) of tunnelling, which was calculated again with the walls' scattering added to the modes' widths. The values by axis within one grain include tunnelling.", "Tunnelling isn't calculated again for the mean values without four-phonon scattering and with one isotope of each element, but is held at 2.5 W/(m K).", "By the fitted force constants, the lowest optical mode at Γ is 139 cm⁻¹, moving the atoms mostly along c, with 64% of its kinetic energy on Cd, 14% on Mg, 12% on O and 10% on Zn; and the lowest mode of the waves that double the cell, at X, is 104 cm⁻¹, moving the atoms mostly along c, with 39% of its kinetic energy on Cd, 27% on Mg (14% on Mg8), 20% on O and 14% on Zn. A mode can be low because its atoms are heavy, so these shares needn't show which atom is held most loosely.", "A separate calculation of its harmonic spectrum, by frozen waves, found no imaginary mode at its own wavevectors."]}, "run_times": {"this_property": ["Drawing of randomly displaced supercells: 6 s on 4 vCPUs (AMD EPYC).", "r²SCAN single point, 26 runs: from 16 s (192 atoms, 2 k-points) to 53 s (320 atoms, 4 k-points) on 16 vCPUs (AMD EPYC), summing to 12 min.", "r²SCAN DFPT permittivity and Born charges with their ground state (64 atoms, 3×3×3 k-mesh, further k-points of its own for the field's response): 43 s on 16 vCPUs (AMD EPYC).", "phono3py and FourPhonon, phonon Boltzmann transport with three-phonon scattering and randomly sampled four-phonon processes, after a fit of force constants to given forces (64 atoms, 125 three-phonon q-points): 23 min on 16 vCPUs (AMD EPYC).", "Together these used 9.5 vCPU-hours."]}}